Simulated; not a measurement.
{"formula": "La2HfO5", "space_group": "Pnma", "property": "electric field gradients and quadrupole couplings", "method": {"name": "r²SCAN", "program": "dft", "known_error": "In our tests on 74 crystals, 83 quadrupole couplings of various elements lay typically 10% from the measured ones, and within 25% four times in five, though small ones can be far off."}, "notes": ["The gradients are for atoms at rest. Vzz is the tensor's principal value of largest size. A coupling is the size of eQVzz/h, for the isotope's tabulated quadrupole moment Q (Stone, IAEA, INDC(NDS)-0833, 2021). A site's number counts its element's sites in the structure's order.", "Spin–orbit coupling is left out, which can move the gradients at and beside Hf. In our tests it moved some heavy elements' by next to nothing, and Bi's in Bi₂Se₃ by over half.", "The remaining notes are on the crystal's structure and ground state.", "The gap in r²SCAN is typically 20 to 30% too narrow, by our tests."], "caution": "Some of these results are doubtful; see the notes after them.", "values": {"sites": {"La1": {"Vzz_1e21_V_per_m2": 18.5, "asymmetry": 0.6, "Vzz_axis": "at 66° to its shortest bond (to O)", "isotope": "139La", "quadrupole_coupling_size_MHz": 92.2, "highest_NQR_line_MHz": 19.0}, "La2": {"Vzz_1e21_V_per_m2": 25.7, "asymmetry": 0.8, "Vzz_axis": "at 79° to its shortest bond (to O)", "isotope": "139La", "quadrupole_coupling_size_MHz": 128, "highest_NQR_line_MHz": 25.6}, "Hf": {"Vzz_1e21_V_per_m2": 15.5, "asymmetry": 0.5, "isotope": "177Hf", "quadrupole_coupling_size_MHz": 1262, "highest_NQR_line_MHz": 263}, "O1": {"Vzz_1e21_V_per_m2": -1.54, "asymmetry": 0.74, "isotope": "17O", "quadrupole_coupling_size_MHz": 0.954, "highest_NQR_line_MHz": 0.263}, "O2": {"Vzz_1e21_V_per_m2": 1.0, "asymmetry": 0.06, "isotope": "17O", "quadrupole_coupling_size_MHz": 0.62, "highest_NQR_line_MHz": 0.186}, "O3": {"Vzz_1e21_V_per_m2": -1.64, "asymmetry": 0.45, "isotope": "17O", "quadrupole_coupling_size_MHz": 1.02, "highest_NQR_line_MHz": 0.294}, "O4": {"Vzz_1e21_V_per_m2": 0.77, "asymmetry": 0.95, "isotope": "17O", "quadrupole_coupling_size_MHz": 0.478, "highest_NQR_line_MHz": 0.128}, "O5": {"Vzz_1e21_V_per_m2": -0.62, "asymmetry": 0.18, "isotope": "17O", "quadrupole_coupling_size_MHz": 0.386, "highest_NQR_line_MHz": 0.115}}}, "structure": {"cell": {"a": 7.744, "b": 3.899, "c": 16.476}, "sites": [["La", "4c", 0.1156, 0.25, 0.083], ["La", "4c", 0.1339, 0.25, 0.7433], ["Hf", "4c", 0.1211, 0.25, 0.4291], ["O", "4c", 0.2834, 0.25, 0.3322], ["O", "4c", 0.3486, 0.25, 0.498], ["O", "4c", 0.3942, 0.25, 0.6733], ["O", "4c", 0.4097, 0.25, 0.9657], ["O", "4c", 0.4112, 0.25, 0.151]], "relaxed_in": "r²SCAN", "starting_structure": "a calculated one from the Alexandria database"}, "ground_state": {"method": "r²SCAN", "program": "dft", "energy_above_hull_meV_per_atom": 27, "magnetic_order": "none"}, "notes_on_the_results": {"notes": ["Where the asymmetry is near 1, Vzz's sign and axis say little.", "The remaining notes are on the crystal's structure and ground state.", "Learned potentials relaxed some other structures of this formula and put them higher, and DFT didn't calculate them, so one may still be lower."]}, "run_times": {"this_property": ["r²SCAN single point with electric field gradients (32 atoms, 80 k-points): 21 s on 16 vCPUs (AMD EPYC)."]}}